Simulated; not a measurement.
{"formula": "Ag2GeS3", "space_group": "Cmc2_1", "property": "Seebeck coefficient against doping and temperature", "of": {"carriers": "holes"}, "method": {"name": "Boltzmann equation at a constant relaxation time, on r²SCAN's bands with spin–orbit coupling", "program": "The DFT code and BoltzTraP2 26.3.1", "known_error": "In our tests on 18 doped crystals with gaps under 1 eV in r²SCAN, it missed 76 measured coefficients by 24 μV/K in the median, and nine in ten by under 100."}, "notes": ["BoltzTraP2 interpolated the bands from 151 k-points that symmetry leaves distinct, and misses further points near the edges by about 2 meV.", "Each mass is that of one parabolic band with as many holes and the same conductivity or Seebeck coefficient. Those are of the holes alone, and count the undoped crystal's own among them.", "The values without an axis are for grains of all orientations side by side.", "While one sign of carrier conducts, the coefficient depends on how the relaxation time changes with energy, and not on its length. The second set of values has scattering in proportion to the density of states, which in doped crystals missed measurements by more, nearly always falling short, and sometimes had the wrong sign.", "Doping only moves the Fermi level in the static crystal's bands, which is crude at 10²¹ per cm³. Phonon drag and polarons are left out, and whether the crystal can be so doped or so heated isn't calculated.", "The remaining notes are on the crystal's structure and ground state.", "r²SCAN puts Cu's and Ag's filled d levels too high, so such a compound's gap is typically 0.6 to 1.1 eV too narrow, and can close."], "caution": "Some of these results are doubtful; see the notes after them.", "structure": {"cell": {"a": 11.823, "b": 7.039, "c": 6.45}, "sites": [["Ag", "8b", 0.1553, 0.1472, 0], ["Ge", "4a", 0, 0.3411, 0.4718], ["S", "4a", 0, 0.3587, 0.8354], ["S", "8b", 0.1563, 0.196, 0.389]], "relaxed_in": "r²SCAN", "starting_structure": "a calculated one from the Materials Project"}, "values": {"net_doping_per_cm3": [1e+18, 1e+19, 1e+20, 1e+21], "seebeck_coefficient_microvolt_per_K": {"300 K": [561, 364, 174, 55], "600 K": [651, 453, 260, 109], "900 K": [455, 515, 323, 152]}, "seebeck_coefficient_with_scattering_by_density_of_states_microvolt_per_K": {"300 K": [510, 316, 140, -6], "600 K": [587, 395, 201, 26], "900 K": [-460, 371, 247, 65]}, "seebeck_coefficient_by_axis_microvolt_per_K": {"a": {"300 K": [556, 358, 166, 24], "600 K": [628, 430, 234, 73], "900 K": [522, 486, 292, 122]}, "b": {"300 K": [569, 372, 190, 76], "600 K": [681, 483, 291, 130], "900 K": [420, 542, 350, 170]}, "c": {"300 K": [569, 372, 182, 75], "600 K": [672, 475, 282, 134], "900 K": [398, 538, 347, 171]}}, "conductivity_over_relaxation_time_1e18_per_ohm_m_s": {"300 K": [0.024, 0.24, 2.3, 17], "600 K": [0.02, 0.2, 2.0, 15], "900 K": [0.021, 0.16, 1.6, 13]}, "conductivity_over_relaxation_time_by_axis_1e18_per_ohm_m_s": {"a": {"300 K": [0.041, 0.41, 3.9, 21], "600 K": [0.032, 0.32, 3.0, 18], "900 K": [0.026, 0.22, 2.1, 15]}, "b": {"300 K": [0.012, 0.12, 1.1, 13], "600 K": [0.012, 0.12, 1.2, 12], "900 K": [0.014, 0.11, 1.1, 10]}, "c": {"300 K": [0.019, 0.19, 1.8, 17], "600 K": [0.018, 0.18, 1.8, 16], "900 K": [0.021, 0.16, 1.6, 14]}}, "undoped_seebeck_coefficient_microvolt_per_K": {"600 K": -563, "900 K": -390}, "undoped_seebeck_coefficient_with_scattering_by_density_of_states_microvolt_per_K": {"600 K": -765, "900 K": -502}, "undoped_seebeck_coefficient_by_axis_microvolt_per_K": {"a": {"600 K": -378, "900 K": -290}, "b": {"600 K": -642, "900 K": -422}, "c": {"600 K": -648, "900 K": -437}}, "undoped_conductivity_over_relaxation_time_1e18_per_ohm_m_s": {"600 K": 0.00066, "900 K": 0.023}, "undoped_conductivity_over_relaxation_time_by_axis_1e18_per_ohm_m_s": {"a": {"600 K": 0.00061, "900 K": 0.021}, "b": {"600 K": 0.00054, "900 K": 0.019}, "c": {"600 K": 0.00083, "900 K": 0.03}}, "undoped_carriers_of_each_sign_per_cm3": {"600 K": 4500000000000000.0, "900 K": 1.9e+17}, "fermi_level_below_the_valence_band_top_eV": {"300 K": [-0.1, -0.04, 0.03, 0.19], "600 K": [-0.27, -0.15, -0.02, 0.16], "900 K": [-0.46, -0.28, -0.1, 0.12]}, "conductivity_mass_in_electron_masses": {"300 K": [1.2, 1.2, 1.2, 1.6], "600 K": [1.4, 1.4, 1.4, 1.8], "900 K": [1.7, 1.7, 1.8, 2.2]}, "seebeck_mass_in_electron_masses": {"300 K": [1.7, 1.7, 1.6, 1.8], "600 K": [1.7, 1.7, 1.7, 2.0], "900 K": [1.9, 1.9, 1.9, 2.1]}, "highest_power_factor_over_relaxation_time_1e10_W_per_m_K2_s": {"300 K": 7.0, "600 K": 18, "900 K": 30}, "doping_at_that_power_factor_per_cm3": {"300 K": 1e+20, "600 K": 1e+21, "900 K": 1e+21}, "seebeck_coefficient_at_that_power_factor_microvolt_per_K": {"300 K": 159, "600 K": 111, "900 K": 152}, "gap_of_these_bands_eV": 0.92}, "ground_state": {"method": "r²SCAN", "program": "dft", "energy_above_hull_meV_per_atom": 0, "magnetic_order": "none"}, "notes_on_the_results": {"notes": ["The undoped crystal's own electrons and holes change the coefficient by 10 μV/K or more up to 10¹⁸ per cm³ at 900 K, and the second set's often at heavier doping and lower temperature too. Those values hang on the gap, and on giving electrons and holes the same relaxation time. r²SCAN usually makes a gap too narrow. HSE06 gives these bands a gap of 1.62 eV.", "The bands have a gap of 0.92 eV, against a gap of 0.94 eV without spin–orbit coupling.", "Within 0.3 eV of their top, the valence bands have maxima at a point near k = (1, 0.2, 0) (2 valleys, with one spin), at the zone-boundary point k = (1, 0, 0) (one valley, with one spin, 0.01 eV lower), at Γ (one valley, 0.24 eV lower), at a point near k = (1, 0, 0.23) (2 valleys, 0.25 eV lower) and further off at other points. Here k is in the reciprocal axes of the conventional cell. Valleys with a barrier of under 15 meV between them count as one. Where the coupling parts the spins, a valley that is named for a point may lie beside it.", "The undoped values hang on the gap, and the coefficient above all on the assumption that electrons and holes have the same relaxation time. At 600 K they hold only for a perfect crystal, since a real one's defects can outnumber so few carriers. At 600 K the coefficient can be tens of μV/K off, since the sums count no state over 18 kT from the Fermi level. At 300 K the gap is too wide for the sums to give them.", "The highest power factor is sought among the dopings of 10¹⁷ to 10²¹ per cm³ that give the coefficient the carriers' own sign, and leave the Fermi level within 0.5 eV of the gap. At 900 K it is still rising at one of those limits."]}, "run_times": {"this_property": ["r²SCAN+SOC single point with band energies, 4 runs (12 atoms, 72 k-points): from 38 s (bands at 35 k-points) to 3.6 min (bands at 99 k-points) on 16 vCPUs, summing to 6.6 min.", "BoltzTraP2, band interpolation and Boltzmann transport (12 atoms, 16 bands, 151 irreducible k-points): 11 s on 4 vCPUs (Intel Xeon).", "BoltzTraP2, band interpolation and search for valleys (12 atoms, 16 bands, 151 irreducible k-points): 8 s on 4 vCPUs (Intel Xeon).", "Together these used 1.8 vCPU-hours."]}}